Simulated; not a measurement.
{"formula": "La3Mg2Pt3", "space_group": "P6_3/mcm", "property": "plasma frequency and Fermi velocity", "method": {"name": "r²SCAN", "program": "The DFT code and BoltzTraP2 26.3.1", "known_error": "In our tests on 28 metals, its plasma frequencies missed the measured ones by 13% in the median and were mostly too high, most of all in the magnets Fe and FeSn, at 1.7 and 2.6 times the measured."}, "notes": ["BoltzTraP2 interpolated the bands from 768 irreducible k-points. The sums over the Fermi surface are at 300 K, without spin–orbit coupling. The plasma frequency is Drude's, unscreened. All electrons are taken to have one mean free path λ, which isn't calculated. Correlations that make electrons heavier are left out."], "values": {"plasma_frequency_eV": 2.48, "rms_fermi_velocity_1e5_m_per_s": 2.83, "resistivity_times_mean_free_path_1e-16_ohm_m2": 25.6, "lowest_plasma_frequency_eV": 2.45, "highest_plasma_frequency_eV": 2.54, "resistivity_times_mean_free_path_along_best_axis_1e-16_ohm_m2": 25.0, "resistivity_times_mean_free_path_along_worst_axis_1e-16_ohm_m2": 26.7}, "structure": {"cell": {"a": 8.589, "c": 6.029}, "sites": [["La", "6g", 0.2732, 0, 0.25], ["Mg", "4d", "1/3", "2/3", 0], ["Pt", "6g", 0.6063, 0, 0.25]], "relaxed_in": "r²SCAN", "starting_structure": "a calculated one from the Alexandria database"}, "ground_state": {"method": "r²SCAN", "program": "dft", "energy_above_hull_meV_per_atom": 61, "magnetic_order": "none"}, "notes_on_the_results": {"notes": ["The plasma frequency is 2.45 eV in the ab plane and 2.54 along c, with a root mean square of 2.48. On their own k-mesh, these sums have 0.71 states per eV and atom at the Fermi level.", "The resistivity times λ is 25.0 × 10⁻¹⁶ Ω m² in the ab plane and 26.7 along c, with a harmonic mean of 25.6."]}, "run_times": {"this_property": ["r²SCAN single point with band energies, 9 runs (16 atoms, 175 k-points): from 25 s (bands at 35 k-points) to 1.9 min (bands at 768 k-points) on 16 vCPUs, summing to 8.5 min.", "BoltzTraP2, band interpolation and Boltzmann transport, 5 runs (16 atoms, 10 bands): from 2 s (35 irreducible k-points) to 7 s (768 irreducible k-points) on 4 vCPUs (AMD EPYC), summing to 19 s.", "Together these used 2.3 vCPU-hours."]}}